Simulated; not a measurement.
{"formula": "Sb2Te2S", "space_group": "Pnma", "property": "phonon spectrum", "method": {"name": "harmonic phonons by finite displacements in r²SCAN+rVV10", "program": "Our DFT code for the forces and phonopy 4.13 for the interpolation, with our own scripts for the force constants and sums", "known_error": "In our tests of r²SCAN, 11 of 136 crystals with a measured structure had an imaginary mode, and in 7 crystals whose lowest mode was at 20i to 73i cm⁻¹, VASP's lay within 9 cm⁻¹ of it."}, "notes": ["The force constants are from frozen waves at 8 distinct wavevectors, on a superlattice that is at least 12 Å across.", "The LO–TO splitting is from Born charges and ε∞ found by perturbation theory in our DFT code with r²SCAN.", "The optical frequencies at Γ are without the shift of the longitudinal modes.", "The zone's boundary is listed only where a wave doubles the cell.", "The dispersion's lines are in the reciprocal axes of the conventional cell, and run from Γ up to the wave that doubles the primitive cell. A point with * is interpolated, which is least sure for the lowest branches, and can make a real mode imaginary. At ζ = 0 the longitudinal modes have their shift for that direction.", "A negative frequency is an imaginary one.", "Wavevectors q are in the reciprocal axes of the conventional cell.", "The values leave out spin–orbit coupling.", "The remaining notes are on the crystal's structure and ground state.", "Without spin–orbit coupling, a narrow gap in r²SCAN+rVV10 of a compound of Sb, Te, Hg or Tl can be too wide as well as too narrow."], "caution": "Some of these results are doubtful; see the notes after them.", "structure": {"cell": {"a": 9.621, "b": 6.054, "c": 10.923}, "sites": [["Sb", "4c", 0.0629, 0.25, 0.2275], ["Sb", "4c", 0.174, 0.25, 0.5832], ["Te", "4c", 0.3692, 0.25, 0.0688], ["Te", "4c", 0.4574, 0.25, 0.6632], ["S", "4c", 0.2623, 0.25, 0.3717]], "relaxed_in": "r²SCAN+rVV10", "starting_structure": "a calculated one from the Alexandria database"}, "values": {"has_imaginary_modes": true, "most_imaginary_frequency_cm-1": -25, "most_imaginary_at": "Γ", "highest_frequency_cm-1": 331, "optical_frequencies_at_gamma_cm-1": [-25, -23, 17, 24, 31, 38, 38, 40, 45, 46, 47, 47, 49, 54, 57, 58, 60, 60, 62, 64, 66, 66, 70, 70, 73, 75, 76, 79, 79, 82, 82, 83, 88, 95, 97, 97, 99, 102, 104, 119, 122, 131, 131, 138, 139, 139, 141, 154, 157, 274, 277, 302, 303, 313, 316, 320, 325], "highest_longitudinal_frequency_at_gamma_cm-1": 331, "frequencies_at_zone_boundary_cm-1": {"q = (0, 0, 1/2)": [-21, -21, 12, 12, 23, 23, 28, 28, 32, 32, 44, 44, 46, 46, 49, 49, 54, 54, 55, 55, 62, 62, 62, 62, 68, 68, 70, 70, 76, 76, 80, 80, 82, 82, 88, 88, 96, 96, 100, 100, 101, 101, 121, 121, 132, 132, 137, 137, 149, 149, 156, 156, 277, 277, 301, 301, 319, 319, 330, 330], "q = (1/2, 0, 0)": [-19, -19, 14, 14, 30, 30, 31, 31, 36, 36, 40, 40, 48, 48, 53, 53, 54, 54, 54, 54, 61, 61, 64, 64, 65, 65, 71, 71, 74, 74, 80, 80, 84, 84, 87, 87, 96, 96, 100, 100, 107, 107, 112, 112, 136, 136, 138, 138, 149, 149, 157, 157, 289, 289, 295, 295, 318, 318, 322, 322], "q = (1/2, 0, 1/2)": [-15, -15, 14, 14, 28, 28, 32, 32, 34, 34, 37, 37, 46, 46, 53, 53, 55, 55, 59, 59, 61, 61, 62, 62, 71, 71, 74, 74, 75, 75, 80, 80, 81, 81, 84, 84, 96, 96, 101, 101, 107, 107, 111, 111, 136, 136, 138, 138, 149, 149, 152, 152, 288, 288, 289, 289, 320, 320, 325, 325], "q = (0, 1/2, 0)": [28, 28, 36, 36, 38, 38, 45, 45, 51, 51, 61, 61, 61, 61, 64, 64, 78, 78, 82, 82, 90, 90, 90, 90, 94, 94, 100, 100, 100, 100, 107, 107, 109, 109, 114, 114, 116, 116, 119, 119, 127, 127, 130, 130, 139, 139, 146, 146, 147, 147, 162, 162, 276, 276, 304, 304, 312, 312, 320, 320], "q = (0, 1/2, 1/2)": [33, 33, 40, 40, 41, 41, 43, 43, 50, 50, 56, 56, 64, 64, 66, 66, 74, 74, 80, 80, 88, 88, 92, 92, 94, 94, 99, 99, 102, 102, 106, 106, 110, 110, 111, 111, 119, 119, 120, 120, 123, 123, 130, 130, 139, 139, 143, 143, 154, 154, 162, 162, 277, 277, 302, 302, 316, 316, 321, 321], "q = (1/2, 1/2, 1/2)": [34, 34, 34, 34, 43, 43, 43, 43, 54, 54, 54, 54, 63, 63, 63, 63, 81, 81, 81, 81, 93, 93, 93, 93, 99, 99, 99, 99, 102, 102, 102, 102, 111, 111, 111, 111, 116, 116, 116, 116, 125, 125, 125, 125, 142, 142, 142, 142, 157, 157, 157, 157, 288, 288, 288, 288, 319, 319, 319, 319], "q = (1/2, 1/2, 0)": [38, 38, 38, 38, 45, 45, 45, 45, 53, 53, 53, 53, 62, 62, 62, 62, 80, 80, 80, 80, 91, 91, 91, 91, 98, 98, 98, 98, 105, 105, 105, 105, 109, 109, 109, 109, 115, 115, 115, 115, 126, 126, 126, 126, 143, 143, 143, 143, 158, 158, 158, 158, 292, 292, 292, 292, 317, 317, 317, 317]}, "dispersion_cm-1": {"(ζ, 0, 0)": {"ζ = 0": [-25, -23, 0, 0, 0, 17, 24, 31, 38, 38, 40, 45, 46, 47, 47, 49, 54, 57, 58, 60, 61, 62, 64, 66, 67, 70, 70, 73, 75, 76, 79, 82, 82, 83, 85, 88, 95, 97, 97, 99, 103, 104, 119, 122, 131, 133, 139, 139, 141, 154, 155, 157, 274, 290, 302, 303, 313, 316, 320, 326], "ζ = 1/4*": [-22, -21, 9, 16, 18, 24, 26, 31, 37, 38, 39, 45, 46, 47, 49, 51, 52, 56, 57, 60, 61, 61, 62, 66, 69, 69, 69, 70, 75, 77, 78, 81, 83, 84, 86, 88, 96, 98, 99, 99, 103, 106, 116, 118, 132, 134, 138, 141, 143, 153, 156, 156, 279, 291, 298, 301, 315, 318, 320, 325], "ζ = 1/2": [-19, -19, 14, 14, 30, 30, 31, 31, 36, 36, 40, 40, 48, 48, 53, 53, 54, 54, 54, 54, 61, 61, 64, 64, 65, 65, 71, 71, 74, 74, 80, 80, 84, 84, 87, 87, 96, 96, 100, 100, 107, 107, 112, 112, 136, 136, 138, 138, 149, 149, 157, 157, 289, 289, 295, 295, 318, 318, 322, 322]}, "(0, ζ, 0)": {"ζ = 0": [-23, 0, 0, 0, 17, 24, 31, 38, 38, 40, 45, 46, 47, 47, 47, 49, 54, 57, 58, 59, 60, 63, 64, 66, 70, 70, 73, 75, 76, 79, 79, 82, 82, 83, 88, 94, 95, 97, 99, 102, 104, 114, 119, 122, 131, 131, 138, 139, 139, 141, 154, 157, 274, 277, 302, 303, 313, 316, 320, 325], "ζ = 1/4*": [18, 23, 25, 33, 35, 43, 43, 47, 48, 50, 54, 56, 57, 58, 61, 62, 66, 67, 73, 74, 75, 79, 79, 81, 83, 84, 86, 88, 88, 89, 91, 93, 96, 97, 100, 104, 106, 109, 111, 113, 114, 117, 124, 126, 133, 134, 141, 141, 142, 143, 157, 159, 274, 277, 300, 303, 309, 313, 318, 320], "ζ = 1/2": [28, 28, 36, 36, 38, 38, 45, 45, 51, 51, 61, 61, 61, 61, 64, 64, 78, 78, 82, 82, 90, 90, 90, 90, 94, 94, 100, 100, 100, 100, 107, 107, 109, 109, 114, 114, 116, 116, 119, 119, 127, 127, 130, 130, 139, 139, 146, 146, 147, 147, 162, 162, 276, 276, 304, 304, 312, 312, 320, 320]}, "(0, 0, ζ)": {"ζ = 0": [-25, -23, 0, 0, 0, 17, 24, 31, 38, 38, 40, 45, 46, 47, 47, 49, 54, 57, 58, 59, 60, 62, 64, 66, 66, 70, 70, 73, 75, 76, 79, 79, 82, 83, 88, 91, 95, 97, 97, 99, 102, 104, 119, 122, 131, 131, 138, 139, 141, 149, 154, 157, 274, 277, 302, 303, 316, 320, 325, 331], "ζ = 1/4*": [-23, -21, -15, 15, 16, 23, 23, 30, 36, 37, 40, 45, 45, 46, 47, 51, 54, 56, 57, 57, 61, 62, 62, 65, 67, 67, 70, 73, 75, 76, 80, 80, 82, 82, 88, 89, 97, 97, 97, 100, 101, 103, 120, 122, 131, 132, 137, 138, 145, 150, 154, 157, 275, 277, 302, 302, 317, 320, 327, 331], "ζ = 1/2": [-21, -21, 12, 12, 23, 23, 28, 28, 32, 32, 44, 44, 46, 46, 49, 49, 54, 54, 55, 55, 62, 62, 62, 62, 68, 68, 70, 70, 76, 76, 80, 80, 82, 82, 88, 88, 96, 96, 100, 100, 101, 101, 121, 121, 132, 132, 137, 137, 149, 149, 156, 156, 277, 277, 301, 301, 319, 319, 330, 330]}}, "density_of_states": {"bin_width_cm-1": 20, "percent_of_modes": [1, 10, 15, 14, 17, 14, 8, 8, 1, 0, 0, 0, 0, 2, 4, 6, 1], "percent_imaginary": 0.4}, "mean_frequency_cm-1": null, "zero_point_energy_meV_per_atom": null, "vibrational_entropy_J_per_K_mol_atoms": null, "isochoric_heat_capacity_J_per_K_mol_atoms": null}, "ground_state": {"method": "r²SCAN+rVV10", "program": "our DFT code", "energy_above_hull_meV_per_atom": 69, "magnetic_order": "none"}, "notes_on_the_results": {"notes": ["There are imaginary modes at 4 of the 8 wavevectors that were calculated. The lowest calculated mode is 25i cm⁻¹ at Γ. It has 59% of its kinetic energy on Te and 37% on Sb, and moves the atoms mostly along b. Te moves furthest. So the crystal would probably distort at 0 K, unless zero-point motion prevents it. Heat can make such a structure stable, which harmonic phonons can't show.", "The sums over the modes don't count as values, since they need every mode to be real. With every imaginary mode, which is 0.4% of all, taken as a real one of the same size, the sums over the zone give a mean frequency of 115 cm⁻¹, a zero-point energy of 21.3 meV per atom, and at 298 K an entropy of 45.8 and a heat capacity of 24.0 J/(K·mol of atoms). The lowest gap in the spectrum runs from 162 to 274 cm⁻¹.", "The remaining notes are on the crystal's structure and ground state.", "Another structure of this formula, one built by analogy with a form of Sb₂Te₂Se, in space group R-3m, whose strongest bonds, judged by their lengths, form layers, lies 67 meV per atom below the crystal.", "The ground state's band edges weren't searched for again with spin–orbit coupling, so its gap with that may be too wide."]}, "run_times": {"this_property": ["Our DFT code, r²SCAN+rVV10 single point, 83 runs: from 33 s (20 atoms, 96 k-points) to 11 min (40 atoms, 48 k-points) on 16 vCPUs (Intel Xeon), summing to 3.5 h.", "Our DFT code, r²SCAN DFPT permittivity and Born charges with their ground state (20 atoms, 60 k-points, 750-point k-mesh for the density and further k-points of its own for the field's response): 4.3 min on 32 vCPUs (Intel Xeon).", "phonopy, phonon spectrum and thermal properties from given force constants (20 atoms): 6 s on 4 vCPUs (Intel Xeon).", "phonopy, phonon density of states from given force constants (20 atoms): 2 s on 4 vCPUs (Intel Xeon).", "phonopy, phonon dispersion from given force constants (20 atoms): 1 s on 4 vCPUs (Intel Xeon).", "Together these used 59 vCPU-hours."]}}